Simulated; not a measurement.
{"property": "XPS core-level shifts at a defect", "host": "rock-salt MgO", "formula": "MgO", "space_group": "Fm-3m", "defect": "Al on a site of Mg next to N on a site of O", "symbol": "Al_Mg–N_O(0)", "charge": 0, "series": ["Core-level shifts of N in rock-salt MgO", "Core-level shifts of Al in rock-salt MgO", "Core-level shifts of the host's atoms around a guest on a site of Mg next to N on a site of O in rock-salt MgO"], "method": "Every value is calculated by DFT, and not measured, in the plane-wave PAW program VASP 6.6.1. The cell has 160 sites, on a lattice from r²SCAN in our DFT code, with one mean-value k-point, a cutoff of 410 eV and the PAW files Al_GW, Mg_GW, N and O. The start is the lowest state of this charge in an earlier search of many sites, shapes and spins, in r²SCAN and HSE06. Its relaxation is in the meta-GGA r²SCAN, as a closed shell. That state's bonds, charges and core levels are used to choose at most three atoms, within 5.5 Å of the defect. On that structure, r²SCAN, the screened hybrid HSE06 and the GGA PBEsol give each one's binding energy as the difference of two total energies (ΔSCF), without and with a whole core hole. Its electron leaves the cell, the valence electrons relax, and the atoms and the other core electrons are held. The hole has no spin, and there is no spin–orbit coupling. Such an energy holds a constant of the PAW file, so only its shift is given, from a reference in the same supercell. Our own code aligns each cell with the perfect one by its far atoms' core levels, and takes out the potential of a charged defect's images, as Kumagai and Oba's point charges (Phys. Rev. B 89, 195205) in the crystal's calculated static permittivity. Bader charges are from critic2, with the smooth valence density summed in the whole density's basins, so they can differ from all-electron ones. The warm-ups start from neutral atoms' density, which in a charged cell draws a harmless warning from VASP's mixer (BRMIX).", "definitions": "A positive shift is to a higher binding energy. It's that between two peaks of one sample, with one Fermi level, in the limit of few defects. A defect that moves the Fermi level also moves all the peaks together, which isn't counted. A charged defect's own potential is counted, with no screening by free carriers or by a nearby defect of the other sign. The initial-state part is from the Kohn–Sham core level in the ground state, and the screening part is the rest, which is negative where the electrons screen the hole better than at the reference. The final state is the one that an SCF with a closed shell reached, and there are no satellites, widths or intensities. Few atoms lie beside a dilute defect, so a shift doesn't show that its peak could be seen. A small v is a vacancy.", "lab_check": "This method missed its lab check, whose mark was a mean miss of 25%. On 36 shifts of a host's atom with one or two known bonds changed, r²SCAN's mean miss was 0.63 eV, or 56% of the measured shifts' mean size (59% in HSE06 and 52% in PBEsol). Of the 34 that were measured at 0.3 eV or more, it gave 33 the right sign and 1 almost no shift, but it gave the smaller shift of Si–H in silicon the wrong sign. All are lines of O, C, Si, Ge or As, so no metal's line was checked, and none was measured at a lone defect in a bulk crystal. They are of the same bond at a surface, at an interface or in a film, where its strain, screening and charge differ. Our shift was too large in 13 of the 14 where our defect was charged (mostly O–H), and too small in 15 of the 22 where it was neutral. On 6 shifts between two forms of a guest, mostly in heavily doped or implanted samples, r²SCAN's mean miss was 2.55 eV (89%), with every sign right. Most of that miss is from two shifts in SiO₂ between forms of opposite charge, which it made about 2.5 times too large.", "known_error": "In our tests in r²SCAN, a cell about twice as large moved 35 shifts at 16 charged defects by a mean 0.02 eV (1.5% of their mean size) and at most 0.08, and 12 shifts at 6 neutral ones by a mean 0.04 eV (6%) and at most 0.15, at a deep defect in silicon. A cutoff of 600 eV with harder PAW files for the light elements moved 20 shifts by a mean 0.01 eV (0.7%). Like atoms' core levels in the perfect cells differ by up to 0.04 eV, and mostly by under 0.01, so a shift of under 0.1 eV means little. Searching 61 defects again, with three times the random moves, found a lower state at 7 of their 183 stable charges (4%).", "notes": ["In our tests on a few gas molecules, the frozen core of this PAW file for Al put two Al 2p shifts a mean 0.15 eV (12%) off all-electron ΔSCF's in PySCF.", "In our test on one pair of gas molecules, the frozen core of this PAW file for Mg made the Mg 2p shift 13% larger than all-electron ΔSCF's in PySCF."], "lines": [{"line": "N 1s", "atom": "N1", "which": "the defect's own N", "neighbours_in_r²SCAN": "1 Al at 1.90 Å and 5 Mg at 2.07 to 2.14 Å", "Bader_charge_in_r²SCAN_e": -2.33, "against": "the line of N_O(-1) in the same crystal", "shift_eV": {"r²SCAN": 1.02, "HSE06": 1.01, "PBEsol": 0.97}, "agreement_between_methods": "The three methods agree on the sign. They span 0.05 eV, or 5% of their mean size.", "parts_in_r²SCAN_eV": {"initial_state": 0.97, "screening": 0.05}, "alignment_and_images_included_in_r²SCAN_eV": 0.38, "reference_sites_in_r²SCAN": [{"neighbours": "6 Mg at 2.05 Å", "Bader_charge_e": -2.31}]}, {"line": "Al 2p", "atom": "Al2", "which": "the defect's own Al", "neighbours_in_r²SCAN": "1 N at 1.90 Å and 5 O at 2.02 to 2.06 Å", "Bader_charge_in_r²SCAN_e": 2.48, "against": "the line of Al_Mg(+1) in the same crystal", "shift_eV": {"r²SCAN": -0.98, "HSE06": -0.95, "PBEsol": -0.92}, "agreement_between_methods": "The three methods agree on the sign. They span 0.06 eV, or 6% of their mean size.", "parts_in_r²SCAN_eV": {"initial_state": -0.86, "screening": -0.12}, "alignment_and_images_included_in_r²SCAN_eV": -0.37, "reference_sites_in_r²SCAN": [{"neighbours": "6 O at 1.97 Å", "Bader_charge_e": 2.5}]}, {"line": "Mg 2p", "atom": "Mg9", "which": "the Mg whose bonds the defect changes most, or one of several such, which is on or near a site of its own, 2.1 Å from the nearest part of the defect", "neighbours_in_r²SCAN": "1 N at 2.07 Å and 5 O at 2.11 to 2.14 Å", "Bader_charge_in_r²SCAN_e": 1.66, "against": "the line of Mg in the perfect crystal", "shift_eV": {"r²SCAN": -0.53, "HSE06": -0.53, "PBEsol": -0.5}, "agreement_between_methods": "The three methods agree on the sign. They span 0.03 eV, or 6% of their mean size.", "parts_in_r²SCAN_eV": {"initial_state": -0.44, "screening": -0.09}, "alignment_and_images_included_in_r²SCAN_eV": 0.01, "reference_sites_in_r²SCAN": [{"neighbours": "6 O at 2.10 Å", "Bader_charge_e": 1.67}]}], "structure_in_r²SCAN": {"shape": "One N lies on a 6-fold site of O, with 1 Al at 1.90 Å and 5 Mg at 2.07 to 2.14 Å. One Al lies on a 6-fold site of Mg, with 1 N at 1.90 Å and 5 O at 2.02 to 2.06 Å. Those two atoms are 1.90 Å apart.", "largest_force_eV_per_Å": 0.03, "triplet_above_the_closed_shell_at_this_structure_and_k_point_eV": 5.56, "nearest_and_most_shifted_atoms": {"columns": "atom, x, y and z (Å from the defect's middle), Bader charge (e), and initial-state shift (eV; Al 2p, Mg 2p, N 1s and O 1s) from its own site in the perfect crystal, or for one of the defect's own atoms from its reference", "rows": ["N1 0.000 0.000 0.951 -2.33 +0.97", "Al2 0.000 0.000 -0.951 +2.48 -0.86", "O3 -2.019 0.000 -1.072 -1.69 +0.27", "O4 0.000 -2.019 -1.071 -1.69 +0.27", "O5 0.000 2.019 -1.072 -1.69 +0.27", "O6 2.020 0.000 -1.072 -1.69 +0.27", "O7 0.001 0.000 -3.007 -1.68 +0.33", "Mg8 0.000 2.071 1.069 +1.66 -0.43", "Mg9 -2.071 0.000 1.069 +1.66 -0.44", "Mg10 0.000 -2.071 1.068 +1.66 -0.43", "Mg11 2.071 0.000 1.068 +1.66 -0.43", "Mg12 0.000 0.000 3.096 +1.66 -0.25", "Mg13 -2.105 2.105 -1.038 +1.67 +0.05", "Mg14 -2.105 -2.105 -1.038 +1.67 +0.05", "Mg15 2.106 2.106 -1.038 +1.67 +0.05", "Mg16 2.106 -2.106 -1.038 +1.67 +0.05"]}, "references": {"Al_Mg(+1)": "One Al lies on a 6-fold site of Mg, with 6 O at 1.97 Å.", "N_O(-1)": "One N lies on a 6-fold site of O, with 6 Mg at 2.05 Å."}, "primitive_cell_Å": ["2.1019 -2.1019 0.0000", "-2.1019 0.0000 -2.1019", "2.1019 2.1019 0.0000"], "supercell_matrix": [[1, 4, 5], [-1, -2, 3], [3, -2, -1]], "nearest_image_Å": 12.6}, "run_times": ["r²SCAN relaxation in VASP, with core levels and a triplet's single point, 3 runs (160 atoms): 330 to 410 s each on 16 vCPUs (AMD EPYC).", "r²SCAN relaxation of the perfect cell in VASP, with core levels and Bader charges (160 atoms): 262 s on 16 vCPUs (AMD EPYC).", "r²SCAN single point in VASP, and its Bader charges in critic2, 4 runs (160 atoms): 165 to 300 s each on 16 vCPUs (AMD EPYC, Intel Xeon).", "r²SCAN single points without a core hole and with each, in VASP, from a semilocal warm-up, 5 runs (160 atoms): 244 to 822 s each on 16 vCPUs (AMD EPYC, Intel Xeon).", "HSE06 single point without a core hole, in VASP, from a semilocal warm-up, 4 runs (160 atoms): 462 to 690 s each on 16 vCPUs (AMD EPYC, Intel Xeon).", "HSE06 single point with a core hole, in VASP, from a semilocal warm-up, 7 runs (160 atoms): 546 to 813 s each on 16 vCPUs (AMD EPYC, Intel Xeon).", "PBEsol single points without a core hole and with each, in VASP, from a semilocal warm-up, 5 runs (160 atoms): 115 to 354 s each on 16 vCPUs (AMD EPYC).", "PBEsol single point without a core hole, in VASP, from a semilocal warm-up (160 atoms): 59 s on 16 vCPUs (AMD EPYC)."]}